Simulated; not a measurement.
{"series": "Loss of Et from GeEtₙH₄₋ₙ as a radical, in the gas", "what_changes": "the number of Et ligands, n", "about": "These values are gathered from the members' own records, and the series may have further members that aren't given here. A pair of members is compared in the methods that have both. The methods disagree on it if two put it in opposite orders, each by more than any stated margin, and it's otherwise too close to tell if one is within that margin. Signs are counted likewise. A percentage is null where the mean size is within the margin. Agreement between methods doesn't show that they're right.", "quantities": [{"quantity": "the reaction's enthalpy at 298 K, in kJ/mol", "methods_and_checks": ["Single points, in Gaussian bases, on PBE0-D3(BJ) structures, with shared vibrational and spin–orbit terms. CCSD(T) is in a triple-zeta basis, with MP2's correction to quadruple zeta. A member may never have been made. The check that follows covers only the members that are marked as within it. On 36 measured main-group bond enthalpies (nearly all to H, halogens or alkyls, and none of them to Ga or In), ωB97M-V is off by a mean of 10 kJ/mol (3.1%), and passes the marks that were set beforehand."], "members": [{"member": "GeH3Et", "note": "It's within the check.", "ωB97M-V": 308.0, "PBE0-D3(BJ)": 300.5, "r²SCAN-D4": 283.3, "ωB97M(2)": 317.4, "CCSD(T)": 313.9}, {"member": "GeH2Et2", "note": "It's within the check.", "ωB97M-V": 312.0, "PBE0-D3(BJ)": 302.7, "r²SCAN-D4": 285.6, "ωB97M(2)": 321.1, "CCSD(T)": 318.4}, {"member": "GeHEt3", "note": "It's within the check.", "ωB97M-V": 315.4, "PBE0-D3(BJ)": 304.7, "r²SCAN-D4": 287.5, "ωB97M(2)": 323.9, "CCSD(T)": 321.4}, {"member": "GeEt4", "note": "It's within the check.", "ωB97M-V": 319.7, "PBE0-D3(BJ)": 307.9, "r²SCAN-D4": 289.8, "ωB97M(2)": 327.3, "CCSD(T)": 325.2}], "agreement": {"margin": 4.0, "all methods": {"on_each_member's_sign": {"agree": 4, "disagree": 0}, "on_each_pair's_order": {"agree": 3, "disagree": 0, "too_close_to_tell": 3}}, "PBE0-D3(BJ) against ωB97M-V": {"on_each_member's_sign": {"agree": 4, "disagree": 0}, "on_each_pair's_order": {"agree": 3, "disagree": 0, "too_close_to_tell": 3}, "mean_difference": -9.83, "mean_absolute_difference_as_percent_of_the_mean_size": 3.1, "mean_absolute_difference_in_changes_between_members_as_percent_of_their_mean_size": 37.1}, "r²SCAN-D4 against ωB97M-V": {"on_each_member's_sign": {"agree": 4, "disagree": 0}, "on_each_pair's_order": {"agree": 3, "disagree": 0, "too_close_to_tell": 3}, "mean_difference": -27.2, "mean_absolute_difference_as_percent_of_the_mean_size": 8.7, "mean_absolute_difference_in_changes_between_members_as_percent_of_their_mean_size": 44.4}, "ωB97M(2) against ωB97M-V": {"on_each_member's_sign": {"agree": 4, "disagree": 0}, "on_each_pair's_order": {"agree": 3, "disagree": 0, "too_close_to_tell": 3}, "mean_difference": 8.65, "mean_absolute_difference_as_percent_of_the_mean_size": 2.8, "mean_absolute_difference_in_changes_between_members_as_percent_of_their_mean_size": 15.6}, "CCSD(T) against ωB97M-V": {"on_each_member's_sign": {"agree": 4, "disagree": 0}, "on_each_pair's_order": {"agree": 3, "disagree": 0, "too_close_to_tell": 3}, "mean_difference": 5.95, "mean_absolute_difference_as_percent_of_the_mean_size": 1.9, "mean_absolute_difference_in_changes_between_members_as_percent_of_their_mean_size": 7.3}}}, {"quantity": "the length of the bond that breaks, in Å", "methods_and_checks": ["Relaxed in PBE0-D3(BJ), in the DFT code. On 33 measured gas-phase bond lengths, PBE0-D3(BJ) is off by a mean of 0.009 Å (0.5%), and passes the marks that were set beforehand."], "members": [{"member": "GeH3Et", "PBE0-D3(BJ)": 1.953}, {"member": "GeH2Et2", "PBE0-D3(BJ)": 1.957}, {"member": "GeHEt3", "PBE0-D3(BJ)": 1.96}, {"member": "GeEt4", "PBE0-D3(BJ)": 1.963}]}]}